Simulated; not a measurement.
{"material": "amorphous Ti₅₁Nb₃₉Si₁₀ oxide", "family": "optical oxide films and glasses", "design": {"base": "Ti", "second": "Si", "second_percent": 10, "third": "Nb", "third_percent": 39, "fourth": null, "fourth_percent": 0}, "nominal_atomic_percent": {"Nb": 12.21, "O": 68.7, "Si": 3.13, "Ti": 15.96}, "method": "The learned potential PET-MAD-S 1.6 cooled 6 melts of about 98 atoms (starting temperature 3200 to 3600 K) at 70 to 79 K/ps, with its pressure corrected to DFT's, to 45% of their starting temperature, and then to 300 K in a few ps. r²SCAN+rVV10 then relaxed each glass's atoms and volume at 0 K. Springs kept the hot anions from pairing. So fast a quench leaves more disorder than a real glass has, and the composition may really crystallise or unmix. VASP then calculated the cells in r²SCAN+rVV10 at one k-point, without spin. A cell counts as relaxed if no force is over 0.15 eV/Å. A learned potential proposes how the ions follow a strain or a field, and directions in which it slides are pinned. That can leave one cell's modulus a fifth too high. The moduli are Voigt's averages, an upper bound. Neighbours are counted within 1.32 times the cation's usual distance to its three nearest anions, and their means are over the cations. The mean bond length averages each kind of bond's median. The formation energy is from the elements' crystals and molecules, whose runs had their own cutoff and k-meshes, with no correction. The electrons' responses are plain r²SCAN's. The spectrum is of independent electrons on a finer mesh, with the empty bands raised by HSE06's shift. Tauc's line is fitted where α is 30,000 to 200,000 per cm, and no gap is given where it ends well below the cells' lowest transitions. The index is at 633 nm, from ε∞ in a finite field, with that spectrum's dispersion.", "check_against_measurements": {"summary": "Against measurements on dense films and bulk glasses of oxides and oxynitrides, this method's mean error, and its root-mean-square error in a change, were: density 1% low and 5% (45 cases); Young's modulus 18% low and 21% (29 cases); index 1% high and 3% (34 cases); dielectric constant κ 3% low and 37% (76 cases); Tauc gap 13% low and 23% (31 cases, and 1 with no value). Over amorphous materials of all sorts, they were 1% high and 2% for 50 bond lengths, and 1% high and 13% for 53 coordination numbers. No formation energy or thermal conductivity was compared.", "properties": {"density": {"bar": "met", "least_change_taken_as_resolved": "12%"}, "Young's modulus": {"bar": "missed, with an error in a change of 21% (23% among films), against a bar of 11% and 64% for predicting no change", "least_change_taken_as_resolved": "26%"}, "refractive index": {"bar": "missed, with an error in a change of 4.1% among films, against a bar of 3.5% and 19% for predicting no change", "least_change_taken_as_resolved": "7%"}, "dielectric constant κ": {"bar": "missed, with an error in a change of 37% (45% among films), against a bar of 15% and 90% for predicting no change", "least_change_taken_as_resolved": "57%"}, "Tauc gap": {"bar": "missed, with an error in a change of 23%, against a bar of 9% and 39% for predicting no change", "least_change_taken_as_resolved": "26%"}, "mean bond length": {"bar": "missed, with an error in a change of 2.7% among films, against a bar of 2% and 22% for predicting no change", "least_change_taken_as_resolved": "4%"}, "mean coordination number": {"bar": "missed, with an error in a change of 13% (15% among films), against a bar of 10% and 69% for predicting no change", "least_change_taken_as_resolved": "17%"}}}, "density_g_per_cm3": {"mean": 3.934, "standard_error": 0.075, "cells": 6}, "youngs_modulus_gpa": {"mean": 84.935, "standard_error": 3.337, "cells": 6}, "refractive_index": {"mean": 2.202, "standard_error": 0.03, "cells": 4}, "static_dielectric_constant": {"mean": 21.925, "standard_error": 1.469, "cells": 4}, "tauc_gap_ev": {"mean": 4.14, "standard_error": 0.034, "cells": 4}, "mean_coordination": {"mean": 5.324, "standard_error": 0.056, "cells": 6}, "mean_bond_length_angstrom": {"mean": 1.915, "standard_error": 0.008, "cells": 6}, "formation_energy_ev_per_atom": {"mean": -3.055, "standard_error": 0.002, "cells": 6}, "reuss_lower_bound_on_youngs_modulus_gpa": 64.243, "neighbours": {"Nb": {"O": {"number": 5.778, "median_distance_angstrom": 1.98}}, "O": {"Nb": {"number": 1.025, "median_distance_angstrom": 1.98}, "Si": {"number": 0.18, "median_distance_angstrom": 1.627}, "Ti": {"number": 1.222, "median_distance_angstrom": 1.902}}, "Si": {"O": {"number": 4.056, "median_distance_angstrom": 1.627}}, "Ti": {"O": {"number": 5.221, "median_distance_angstrom": 1.902}}}, "spectrum": {"note": "Near and below the gap it includes the defect states that so fast a quench leaves.", "photon_energy_ev": [3.1, 3.6, 4.1, 4.6, 5.1, 5.6, 6.1, 6.6, 7.1], "epsilon_2": [0.0, 0.0, 0.022, 0.976, 3.576, 5.54, 6.128, 5.821, 5.192]}, "notes_on_the_results": {"remarks": ["HSE06's highest filled and lowest empty levels at Γ, which may be a defect's, lie 4.20, 4.24, 4.36, 3.98 eV apart in the cells. It puts the six levels on each side of the gap 1.14 eV further apart, on average, than r²SCAN does.", "Tauc's line is fitted to the cells' mean r²SCAN spectrum of independent electrons, raised by that much, where α is 30,000 to 200,000 cm⁻¹. α first reaches 10,000 cm⁻¹ at 4.30 eV and 100,000 cm⁻¹ at 4.70 eV.", "The cells' own indices are 2.236, 2.181, 2.128, 2.261, and those cells' mean density is 3.922 g/cm³."]}, "run_times": ["melt and quench on the learned potential PET-MAD-S 1.6 (with VASP's single points, to correct its pressure), 6 runs (96 to 99 atoms): 4,321 to 8,612 s each on 4 vCPUs (AMD EPYC, Intel Xeon).", "r²SCAN+rVV10 relaxation in VASP, 6 runs (96 to 99 atoms): 381 to 1,239 s each on 16 vCPUs (AMD EPYC, Intel Xeon).", "r²SCAN response to a field in VASP, 4 runs (96 to 99 atoms): 1,202 to 3,425 s each on 16 vCPUs (AMD EPYC, Intel Xeon).", "r²SCAN+rVV10 force constants in VASP, 4 runs (96 to 99 atoms): 835 to 1,593 s each on 16 vCPUs (AMD EPYC, Intel Xeon).", "r²SCAN+rVV10 elastic constants in VASP, 6 runs (96 to 99 atoms): 933 to 2,121 s each on 16 vCPUs (AMD EPYC, Intel Xeon).", "HSE06 levels in VASP, 4 runs (96 to 99 atoms): 212 to 252 s each on 16 vCPUs (AMD EPYC, Intel Xeon).", "r²SCAN optical spectrum in VASP, 4 runs (96 to 99 atoms): 545 to 1,225 s each on 16 vCPUs (AMD EPYC, Intel Xeon).", "r²SCAN response to a field in VASP (again, by damped steps, as the Born charges had missed their sum rule) (99 atoms): 2,941 s on 16 vCPUs (Intel Xeon)."]}